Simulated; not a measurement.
{"formula": "SmRhIn", "space_group": "P-62m", "property": "optical response and colour of a metal", "method": {"name": "r²SCAN", "program": "our DFT code", "known_error": "In our tests on 21 metals, its reflectance near 633 nm missed the measured one by 4 percentage points in the median, but by 19 to 28 in copper, TiN and AuAl₂, and in an earlier test by 38 in VN."}, "notes": ["The spectrum is that of independent particles, without local fields or spin–orbit coupling. The free electrons' damping isn't calculated, but taken as 0.1 eV. The transitions between bands are smeared by 0.1 eV, and their lifetimes, which would smooth peaks and dips, are left out.", "A reflectance is a flat surface's at normal incidence, and the colour is that of its mirror reflection in daylight. They and ε are means over polarisations. The film is free-standing and has that mean ε, and the sunlight is AM1.5G. The sphere is far smaller than the wavelength, and a value for a range is a mean over photon energy. The dip is the lowest clear local minimum from 390 to 750 nm, and its place is only rough.", "The 4f electrons of Sm are held in the core, so every transition from or to them is missing.", "The lowest plasmon is taken as the first energy at which ε₁ rises through zero with an ε₂ under 2, or under 5 if that zero is sharp. The strongest peak of energy loss can lie far higher. Over 8 eV ε₁ often grazes zero, so the plasmon can be many eV wide, and another zero could have counted. Its energy hasn't been tested against measurement.", "The remaining notes are on the crystal's structure and ground state.", "A real form can lie above another if it is made at high pressure or temperature. DFT can also misrank two forms, as r²SCAN puts rutile above anatase, and hcp Co above bcc.", "Sm is calculated as trivalent, with its 4f electrons held in the core, so their moment and levels are left out. Its PAW file is pslibrary's, regenerated with an added f projector that was set by agreement with VASP."], "caution": "The crystal's structure or ground state is in some doubt; see the notes after the results.", "values": {"unscreened_plasma_energy_of_free_electrons_eV": 3.42, "least_unscreened_plasma_energy_over_polarisations_eV": 2.87, "polarisation_of_plasmon_and_onset": "along c", "lowest_plasmon_eV": 13.02, "interband_onset_eV": null, "reflectance_percent": {"450 nm": 55, "550 nm": 49, "633 nm": 47, "650 nm": 47}, "permittivity_at_633_nm": {"ε1": 2.5, "ε2": 16}, "dip_in_reflectance": {"wavelength_nm": 650, "reflectance_percent": 47}, "interband_ε2": {"0.5 eV": 102, "0.75 eV": 61, "1 eV": 32, "1.25 eV": 27, "1.5 eV": 17, "2 eV": 16, "3 eV": 13, "5 eV": 6.7}, "colour_CIELAB": {"L*": 76, "a*": -1, "b*": -6, "C*": 6}, "sunlight_absorbed_by_an_opaque_piece_percent": 41, "daylight_through_a_10_nm_film_percent": 25, "width_of_hyperbolic_range_eV": 0.0, "absorption_of_a_small_sphere_in_water_um2_per_um3": {"400 to 700 nm": 15, "700 to 1350 nm": 6.6}, "mean_interband_ε2_from_800_to_2500_nm": 44}, "structure": {"cell": {"a": 7.541, "c": 3.983}, "sites": [["Sm", "3f", 0.4094, 0, 0], ["Rh", "1a", 0, 0, 0], ["Rh", "2d", "1/3", "2/3", 0.5], ["In", "3g", 0.7477, 0, 0.5]], "relaxed_in": "r²SCAN", "starting_structure": "a measured one from the Crystallography Open Database"}, "ground_state": {"method": "r²SCAN", "program": "our DFT code", "energy_above_hull_meV_per_atom": 6, "magnetic_order_without_4f_moments": "none"}, "notes_on_the_results": {"notes": ["The free electrons' plasma energy is 3.42 eV (2.9 across c and 4.3 along c). The plasmon is given for light polarised along c, where the crystal conducts best. That polarisation's ε₁ first rises through zero at 1.47 eV, but with an ε₂ of 17 that is too damped to count as a plasmon. The lowest zero that is sharp, or has little loss, is the plasmon at 13.02 eV.", "Up to 8 eV, the mean ε₂ of the transitions between bands has a local peak of 20 at 2.4 eV. For light polarised along c, the ε₂ of the transitions between bands is already over 1 at 0.3 eV, the lowest energy that is looked at, so no onset is given. A clear window, in which it stays under 1 just above the plasmon, is looked for only where the plasmon lies under 5 eV.", "At 633 nm, depending on the polarisation, it reflects 45% across c and 52% along c, a contrast of 7 points.", "The absorption of a small sphere of it in water has no strong, clear peak between 0.5 and 5 eV, but rises to 78 μm² per μm³ by 5 eV. The sphere's plasmon needs ε₁ near −3.5 and a small ε₂.", "From 1.47 eV to 1.83 eV, ε₁ is negative for one polarisation and positive for another, and that is the widest of several such stretches. But to count as hyperbolic it has to be larger in size than ε₂ in both, and no such range is 0.05 eV wide. Within that stretch it comes nearest at 1.68 eV, where ε is −5.0 + 13i across c and 5.3 + 19i along c.", "The remaining notes are on the crystal's structure and ground state.", "The crystal lies 6 meV per atom above another structure of this formula, one built by analogy with a form of LuRhIn, in space group Pnma."]}, "run_times": {"this_property": ["Our DFT code, r²SCAN single point with independent-particle optics (9 atoms, 396 k-points, 86 empty bands): 27 min on 4 vCPUs (AMD EPYC)."]}}